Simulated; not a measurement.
{"formula": "CsHgAsS3", "space_group": "P2_1/c", "property": "band gap", "method": {"name": "HSE06, without phonons or spin–orbit coupling, but for the values that name the coupling", "program": "dft", "known_error": "In our tests on 150 semiconductors to which it gave 1 to 4 eV, HSE06 missed the measured gap by 0.3 eV on average, and was up to about 1 eV too narrow in ionic ones."}, "notes": ["The change that spin–orbit coupling makes to the gap is from HSE06 made self-consistent with it."], "structure": {"cell": {"a": 10.092, "b": 6.66, "c": 13.971, "beta": 131.58}, "sites": [["Cs", "4e", 0.1157, 0.2128, 0.181], ["Hg", "4e", 0.4843, 0.1523, 0.1371], ["As", "4e", 0.3997, 0.6422, 0.0332], ["S", "4e", 0.2188, 0.1105, 0.4809], ["S", "4e", 0.2558, 0.6972, 0.346], ["S", "4e", 0.3357, 0.6543, 0.6306]], "relaxed_in": "r²SCAN+rVV10", "starting_structure": "a measured one from the Crystallography Open Database"}, "values": {"band_gap_eV": 2.86, "gap_type": "direct", "valence_top_at": "Γ", "conduction_bottom_at": "Γ", "least_direct_gap_eV": 2.86, "band_gap_with_spin_orbit_eV": 2.86, "least_direct_gap_with_spin_orbit_eV": 2.86}, "ground_state": {"method": "r²SCAN+rVV10", "program": "dft", "energy_above_hull_meV_per_atom": 0, "band_gap_eV": 2.23, "band_gap_with_spin_orbit_eV": 2.22, "magnetic_order": "none"}, "run_times": {"this_property": ["HSE06 single point with band energies (24 atoms, 18 k-points, bands at 7 k-points): 44 s on 32 vCPUs (AMD EPYC).", "HSE06 single point with band energies (24 atoms, 8 k-points, bands at 1 k-point): 23 s on 16 vCPUs (AMD EPYC).", "HSE06+SOC single point with band energies (24 atoms, 8 k-points, bands at 1 k-point): 99 s on 32 vCPUs (AMD EPYC).", "Together these used 82 vCPU-minutes."]}}